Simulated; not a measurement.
{"formula": "HfZn2", "space_group": "P6_3/mmc", "property": "Bader charges", "method": {"name": "r²SCAN, with Bader's analysis of the density", "program": "our DFT code", "known_error": "In our tests on over 100 crystals, our DFT code's and VASP's mean charges of an element differed by 0.01 e in the median, and by about 0.3 e at most, in perchlorates, where our DFT code's match a calculation with all the electrons."}, "notes": ["A Bader charge is not an oxidation state: in a salt it's usually smaller, and in an alloy it also counts how the atoms share the space.", "Our own script averages the atoms' charges, and gives any maximum of the density on a bond between two like atoms of a non-metal or metalloid to those atoms.", "Electrons between the atoms, as in an electride, count as an atom's unless the density has a maximum there.", "The values leave out spin–orbit coupling.", "The remaining notes are on the crystal's structure and ground state.", "A crystal with this formula and space group has been made, but this one began from another, predicted structure, and needn't have the same arrangement of atoms."], "structure": {"cell": {"a": 4.223, "c": 6.431}, "sites": [["Hf", "2b", 0, 0, 0.25], ["Zn", "4f", "1/3", "2/3", 0.0304]], "relaxed_in": "r²SCAN", "starting_structure": "a calculated one from the Alexandria database"}, "values": {"mean_charges_e": {"Hf": 1.44, "Zn": -0.72}, "mean_basin_volumes_Å3": {"Hf": 15.5, "Zn": 17.1}}, "ground_state": {"method": "r²SCAN", "program": "our DFT code", "energy_above_hull_meV_per_atom": 0, "magnetic_order": "none"}, "run_times": {"this_property": ["Our DFT code, r²SCAN single point with Bader charges (6 atoms, 1,152 k-points): 30 s on 4 vCPUs (Intel Xeon)."]}}